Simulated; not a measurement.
{"formula": "Sr5Si2N6", "space_group": "C2/c", "property": "band gap under pressure", "method": {"name": "r²SCAN, from cells of slightly less and more volume with the shape and atoms relaxed, at 0 K", "program": "dft", "known_error": "In our tests of r²SCAN on nine mostly stiff crystals without moments, the gap's dE/d ln V was on average 1.0 eV from the measured one and its dE/dP 7 meV per GPa, though a soft crystal's error per GPa can be many times that."}, "notes": ["The remaining notes are on the crystal's structure and ground state.", "The gap in r²SCAN is typically 20 to 30% too narrow, by our tests."], "caution": "The crystal's structure or ground state is in some doubt; see the notes after the results.", "values": {"gap_slope_with_pressure_meV_per_GPa": 43.7, "gap_slope_with_log_volume_eV": -3.83, "least_direct_gap_slope_with_log_volume_eV": -4.51, "hydrostatic_bulk_modulus_GPa": 87.6}, "structure": {"cell": {"a": 10.138, "b": 6.47, "c": 13.371, "beta": 100.31}, "sites": [["Sr", "4e", 0, 0.1136, 0.25], ["Sr", "8f", 0.0596, 0.2359, 0.9955], ["Sr", "8f", 0.155, 0.4233, 0.7145], ["Si", "8f", 0.2247, 0.3649, 0.4258], ["N", "8f", 0.0653, 0.4485, 0.3745], ["N", "8f", 0.1525, 0.055, 0.6437], ["N", "8f", 0.2226, 0.083, 0.4416]], "relaxed_in": "r²SCAN", "starting_structure": "a calculated one from the Materials Project"}, "ground_state": {"method": "r²SCAN", "program": "dft", "energy_above_hull_meV_per_atom": 0, "band_gap_eV": 1.83, "magnetic_order": "none"}, "notes_on_the_results": {"notes": ["With 2% less and more volume (steps of 0.02 in ln V), and the shape and atoms relaxed, the pressure changes by +1.84 and −1.67 GPa, which is a bulk modulus of 87.6 GPa. Each 1% of volume changes a by 0.25%, b by 0.54% and c by 0.20%, and the angles too.", "The r²SCAN gap changes by +77 meV when squeezed and by −77 meV when stretched, so dE/d ln V is −3.83 eV and dE/dP is 43.7 meV per GPa.", "The least direct gap changes by +90 meV when squeezed and by −90 meV when stretched, so its dE/d ln V is −4.51 eV and its dE/dP is 51.4 meV per GPa.", "The remaining notes are on the crystal's structure and ground state.", "Learned potentials relaxed some other structures of this formula and put them higher, and DFT didn't calculate them, so one may still be lower."]}, "run_times": {"this_property": ["r²SCAN relaxation in a fixed cell, 9 runs (26 atoms, 100 k-points): from 16 s (3 steps) to 32 s (4 steps) on 16 vCPUs (AMD EPYC), summing to 3.8 min.", "r²SCAN single point with band energies, 3 runs (26 atoms, 24 k-points, bands at 32 k-points): 10 to 11 s each on 16 vCPUs (AMD EPYC), summing to 31 s.", "Together these used 68 vCPU-minutes."]}}